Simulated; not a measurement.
{"formula": "Fe4Al3Ge", "space_group": "P4/mmm", "property": "orbital make-up of the electronic states", "method": {"name": "r²SCAN, with Löwdin's projections of the states", "program": "our DFT code", "known_error": "In our tests on 61 crystals, our DFT code and VASP agreed within 0.05 eV on a centre and 1 point on a share nine times in ten, but another choice of orbitals often changes a share by 10 to 60% of itself, and typically moves a centre by 0.1 eV, or by 0.3 for an early metal's d and 0.7 for a metal's p."}, "notes": ["Our DFT code projects the states on free atoms' orbitals, made orthogonal by Löwdin's method, and our own script averages over energy, so counts and shares are approximate.", "A shell's centre is the mean energy of the middle 80% of its filled states, over all its element's atoms, and its marks are the means around their 10% and 90% points. Its count includes its share of the bonds, so a formally empty shell has one too.", "Energies are from the Fermi level, and states are counted down to −12 eV, or −17 for Al 3p, Ge 4s and Ge 4p. A shell may have gaps between its marks, so its centre is a mean and needn't be a level. Weight in a distant band can pull a mark far out, and the centre too.", "Densities of states are of both spins, and are converged to about 5%, except beside narrow peaks and in dips. Those at the Fermi level are averaged over about 0.1 eV, so beside a steep edge they take in its tail.", "The rest of the states lies in shells that aren't named, such as most elements' outer s, or in no orbital, as between the atoms. Most metals' empty p shells aren't projected on, so their neighbours' counts and shares take in part of that weight.", "The remaining notes are on the crystal's structure and ground state.", "r²SCAN puts the magnetic metals Cr, Fe and Co too low in energy beside many of their compounds, so one that has been made can seem unstable, most of all where that element is among its competing phases.", "r²SCAN can give a metal moments that are too large, or that the real one lacks, and can choose the wrong order."], "caution": "The crystal's structure or ground state is in some doubt; see the notes after the results.", "values": {"filled_shells": {"Fe 3d": {"electrons_per_atom": 7.0, "centre_eV": -2.27, "lower_mark_eV": -4.4, "upper_mark_eV": -0.6}, "Al 3p": {"electrons_per_atom": 2.4, "centre_eV": -4.19, "lower_mark_eV": -8.2, "upper_mark_eV": -1.3}, "Ge 4s": {"electrons_per_atom": 1.3, "centre_eV": -10.07, "lower_mark_eV": -12.8, "upper_mark_eV": -4.9}, "Ge 4p": {"electrons_per_atom": 2.9, "centre_eV": -4.98, "lower_mark_eV": -9.1, "upper_mark_eV": -1.7}}, "states_at_the_fermi_level_per_eV_per_atom": 0.63, "mean_states_per_eV_per_atom_in_ranges_from_the_fermi_level": {"−1.5 to 0 eV": 0.85, "−0.3 to 0 eV": 0.73, "0 to 0.3 eV": 0.65, "0 to 1.5 eV": 0.58}, "shares_at_the_fermi_level_percent": {"Fe 3d": 82, "Al 3p": 8, "Ge 4p": 2, "the rest": 8}, "states_at_the_fermi_level_per_eV_per_atom_of_its_element": {"Fe 3d": 1.03, "Al 3p": 0.13, "Ge 4s": 0.005, "Ge 4p": 0.12}}, "structure": {"cell": {"a": 2.907, "c": 11.659}, "sites": [["Fe", "2g", 0, 0, 0.1275], ["Fe", "2g", 0, 0, 0.3824], ["Al", "1c", 0.5, 0.5, 0], ["Al", "2h", 0.5, 0.5, 0.2543], ["Ge", "1d", 0.5, 0.5, 0.5]], "relaxed_in": "r²SCAN", "starting_structure": "a calculated one from the Alexandria database"}, "ground_state": {"method": "r²SCAN", "program": "our DFT code", "energy_above_hull_meV_per_atom": 127, "magnetic_order": "antiferromagnetic"}, "notes_on_the_results": {"notes": ["Within 1.5 eV of the Fermi level the density of states, per eV and atom and averaged over about 0.1 eV, is highest (1.33) at −0.95 eV. It stays above half of that from −2.63 to −0.03 eV. Within 1.5 eV of the Fermi level it is lowest (0.48) at +1.40 eV.", "The remaining notes are on the crystal's structure and ground state.", "Another structure of this formula, one from our own calculations in space group I4/mmm, lies 21 meV per atom below the crystal.", "In its magnetic order, a distortion strains the crystal by up to 2.2%, which is averaged out in the structure that is given."]}, "run_times": {"this_property": ["Our DFT code, r²SCAN single point with density of states (16 atoms, 216 k-points, 1,518-point k-mesh for the density of states, spin-polarised): 82 s on 16 vCPUs (AMD EPYC)."]}}